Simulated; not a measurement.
{"formula": "Ni3Fe2V(PO4)6", "space_group": "R3", "property": "plasma frequency and Fermi velocity", "method": {"name": "r²SCAN+U (U = 2.4 eV on Ni, 2.5 eV on Fe and 1 eV on V)", "program": "The DFT code and BoltzTraP2 26.3.1", "known_error": "In our tests on 28 metals, its plasma frequencies missed the measured ones by 13% in the median and were mostly too high, most of all in the magnets Fe and FeSn, at 1.7 and 2.6 times the measured."}, "notes": ["BoltzTraP2 interpolated the bands from 690 irreducible k-points. The sums over the Fermi surface are at 300 K, without spin–orbit coupling. The plasma frequency is Drude's, unscreened. All electrons are taken to have one mean free path λ, which isn't calculated. Correlations that make electrons heavier are left out.", "These figures depend on the U, and this method can leave a real Mott insulator metallic.", "These are the figures of the magnetic order that is given, and can change much with that order.", "The remaining notes are on the crystal's structure and ground state.", "r²SCAN+U can choose the wrong magnetic order, or give one to a crystal that really has none."], "caution": "The crystal's structure or ground state is in some doubt; see the notes after the results.", "structure": {"cell": {"a": 8.545, "c": 19.934}, "sites": [["Ni", "3a", 0, 0, 0], ["Ni", "3a", 0, 0, 0.2144], ["Ni", "3a", 0, 0, 0.4979], ["Fe", "3a", 0, 0, 0.3586], ["Fe", "3a", 0, 0, 0.8581], ["V", "3a", 0, 0, 0.709], ["P", "9b", 0.0377, 0.6692, 0.7728], ["P", "9b", 0.0375, 0.3689, 0.2706], ["O", "9b", 0.0041, 0.8368, 0.7796], ["O", "9b", 0.0164, 0.186, 0.2907], ["O", "9b", 0.0194, 0.1898, 0.6659], ["O", "9b", 0.1315, 0.6743, 0.8366], ["O", "9b", 0.1359, 0.6784, 0.7093], ["O", "9b", 0.1485, 0.4559, 0.2102], ["O", "9b", 0.1616, 0.6719, 0.0952], ["O", "9b", 0.1665, 0.4836, 0.5938]], "relaxed_in": "r²SCAN+U (U = 2.4 eV on Ni, 2.5 eV on Fe and 1 eV on V)", "starting_structure": "a calculated one from the Alexandria database"}, "values": {"plasma_frequency_eV": 0.5, "rms_fermi_velocity_1e5_m_per_s": 0.75, "resistivity_times_mean_free_path_1e-16_ohm_m2": 160, "lowest_plasma_frequency_eV": 0.32, "highest_plasma_frequency_eV": 0.57, "resistivity_times_mean_free_path_along_best_axis_1e-16_ohm_m2": 129, "resistivity_times_mean_free_path_along_worst_axis_1e-16_ohm_m2": 299, "spin_polarisation_of_current_percent": 100}, "ground_state": {"method": "r²SCAN+U", "program": "dft", "energy_above_hull_meV_per_atom": 109, "magnetic_order": "ferrimagnetic", "kind_of_order_is_decided_in_this_method": false}, "notes_on_the_results": {"notes": ["The plasma frequency is 0.57 eV in the ab plane and 0.32 along c, with a root mean square of 0.50.", "The resistivity times λ is 129 × 10⁻¹⁶ Ω m² in the ab plane and 299 along c, with a harmonic mean of 160.", "The mean plasma frequency is 0.50 eV for the majority spin and 0.00 eV for the minority spin, which add in squares. In these sums the two spins have 0.20 and 0.00 states per eV and atom. With one relaxation time, the current's spin polarisation is 100%, in favour of the majority spin.", "The remaining notes are on the crystal's structure and ground state.", "The magnetic order is undecided, since the lowest states are too close to rank with confidence.", "The ground state's Fermi level lies about 0.1 eV below a gap of about 1.0 eV, with 1 hole between them for every 36 atoms.", "The crystal comes out as a metal with its U, which suits insulators: a U favours moments, and an order of charges or orbitals that would open a gap can be missed."]}, "run_times": {"this_property": ["r²SCAN+U single point with band energies, 9 runs (36 atoms, 6×6×6 k-mesh, spin-polarised): from 2.6 min (bands at 90 k-points) to 8.8 min (bands at 320 k-points) on 16 vCPUs (Intel Xeon), summing to 47 min.", "BoltzTraP2, band interpolation and Boltzmann transport, 4 runs (36 atoms, 8 bands): from 2 s (40 irreducible k-points) to 4 s (690 irreducible k-points) on 4 vCPUs (Intel Xeon), summing to 10 s.", "Together these used 12 vCPU-hours."]}}